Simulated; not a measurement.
{"formula": "Sr2Co2O5", "space_group": "P4/mmm", "property": "Bader charges", "method": {"name": "r²SCAN+U (U = 2.3 eV on Co), with Bader's analysis of the density", "program": "our DFT code", "known_error": "In our tests on over 100 crystals, our DFT code's and VASP's mean charges of an element differed by 0.01 e in the median, and by about 0.3 e at most, in perchlorates, where our DFT code's match a calculation with all the electrons."}, "notes": ["Sites are numbered by element in the order of the structure's list, and are given only where an element's atoms differ by 0.05 e or more.", "A Bader charge is not an oxidation state: in a salt it's usually smaller, and in an alloy it also counts how the atoms share the space.", "Our own script averages the atoms' charges, and gives any maximum of the density on a bond between two like atoms of a non-metal or metalloid to those atoms.", "The remaining notes are on the crystal's structure and ground state.", "In our tests on oxides, the gap in r²SCAN with a U missed measured ones by 0.5 eV on average, and was about as often too wide as too narrow.", "r²SCAN+U can choose the wrong magnetic order, or give one to a crystal that really has none."], "caution": "The crystal's structure or ground state is in some doubt; see the notes after the results.", "structure": {"cell": {"a": 5.57, "c": 3.619}, "sites": [["Sr", "2e", 0, 0.5, 0.5], ["Co", "1a", 0, 0, 0], ["Co", "1c", 0.5, 0.5, 0], ["O", "1b", 0, 0, 0.5], ["O", "4j", 0.2667, 0.2667, 0]], "relaxed_in": "r²SCAN+U (U = 2.3 eV on Co)", "starting_structure": "a calculated one from the Materials Project"}, "values": {"mean_charges_e": {"Sr": 1.61, "Co": 1.53, "O": -1.26}, "charges_of_unlike_sites_e": {"Co1": 1.74, "Co2": 1.32, "O1": -1.18, "O2": -1.28}, "mean_basin_volumes_Å3": {"Sr": 15.6, "Co": 9.4, "O": 12.5}}, "ground_state": {"method": "r²SCAN+U", "program": "our DFT code", "energy_above_hull_meV_per_atom": 32, "magnetic_order": "antiferromagnetic", "kind_of_order_is_decided_in_this_method": false}, "notes_on_the_results": {"notes": ["The remaining notes are on the crystal's structure and ground state.", "Another structure of this formula, one from the Materials Project in space group Pnma, lies 31 meV per atom below the crystal."]}, "run_times": {"this_property": ["Our DFT code, r²SCAN+U single point with Bader charges (18 atoms, 200 k-points, spin-polarised): 79 s on 16 vCPUs (Intel Xeon)."]}}